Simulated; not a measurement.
{"formula": "La4Ni3Au", "space_group": "Pmm2", "property": "orbital make-up of the electronic states", "method": {"name": "r²SCAN, with Löwdin's projections of the states", "program": "our DFT code", "known_error": "In our tests on 61 crystals, our DFT code and VASP agreed within 0.05 eV on a centre and 1 point on a share nine times in ten, but another choice of orbitals often changes a share by 10 to 60% of itself, and typically moves a centre by 0.1 eV, or by 0.3 for an early metal's d and 0.7 for a metal's p."}, "notes": ["Our DFT code projects the states on free atoms' orbitals, made orthogonal by Löwdin's method, and our own script averages over energy, so counts and shares are approximate.", "A shell's centre is the mean energy of the middle 80% of its filled states, over all its element's atoms, and its marks are the means around their 10% and 90% points. Its count includes its share of the bonds, so a formally empty shell has one too.", "Energies are from the Fermi level, and states are counted down to −12 eV, or −17 for La 5d. A shell may have gaps between its marks, so its centre is a mean and needn't be a level. Weight in a distant band can pull a mark far out, and the centre too.", "Densities of states are of both spins, and are converged to about 5%, except beside narrow peaks and in dips. Those at the Fermi level are averaged over about 0.1 eV, so beside a steep edge they take in its tail.", "The rest of the states lies in shells that aren't named, such as most elements' outer s, or in no orbital, as between the atoms. Most metals' empty p shells aren't projected on, so their neighbours' counts and shares take in part of that weight.", "The d shell of La is wide enough to take in part of the neighbours' states, so its weight in the filled states and at the Fermi level can be too high.", "The f shell of La is empty in the free atom, so its count is mixed in from other states, and its weight in the filled states and at the Fermi level depends much on the projection.", "These states are calculated without spin–orbit coupling, which would split Au 5d."], "structure": {"cell": {"a": 3.966, "b": 4.622, "c": 10.488}, "sites": [["La", "1a", 0, 0, 0], ["La", "1b", 0, 0.5, 0.2922], ["La", "1c", 0.5, 0, 0.4956], ["La", "1d", 0.5, 0.5, 0.7551], ["Ni", "1a", 0, 0, 0.6992], ["Ni", "1b", 0, 0.5, 0.5612], ["Ni", "1c", 0.5, 0, 0.22], ["Au", "1d", 0.5, 0.5, 0.0623]], "relaxed_in": "r²SCAN", "starting_structure": "a calculated one from the Alexandria database"}, "values": {"filled_shells": {"La 5d": {"electrons_per_atom": 2.3, "centre_eV": -1.93, "lower_mark_eV": -4.5, "upper_mark_eV": -0.3}, "La 4f": {"electrons_per_atom": 0.2, "centre_eV": -1.57, "lower_mark_eV": -4.0, "upper_mark_eV": -0.2}, "Ni 3d": {"electrons_per_atom": 8.9, "centre_eV": -1.75, "lower_mark_eV": -2.4, "upper_mark_eV": -1.2}, "Au 5d": {"electrons_per_atom": 9.5, "centre_eV": -5.3, "lower_mark_eV": -5.6, "upper_mark_eV": -4.8}}, "states_at_the_fermi_level_per_eV_per_atom": 0.8, "mean_states_per_eV_per_atom_in_ranges_from_the_fermi_level": {"−1.5 to 0 eV": 1.12, "−0.3 to 0 eV": 0.71, "0 to 0.3 eV": 0.91, "0 to 1.5 eV": 1.11}, "shares_at_the_fermi_level_percent": {"La 5d": 58, "Ni 3d": 14, "La 4f": 6, "Au 5d": 1, "the rest": 21}, "states_at_the_fermi_level_per_eV_per_atom_of_its_element": {"La 5d": 0.93, "La 4f": 0.094, "Ni 3d": 0.3, "Au 5d": 0.063}}, "ground_state": {"method": "r²SCAN", "program": "our DFT code", "energy_above_hull_meV_per_atom": 22, "magnetic_order": "none"}, "notes_on_the_results": {"notes": ["Within 1.5 eV of the Fermi level the density of states, per eV and atom and averaged over about 0.1 eV, is highest (3.34) at the lower end of that range. Within 1.5 eV of the Fermi level it is lowest (0.39) at −0.85 eV."]}, "run_times": {"this_property": ["Our DFT code, r²SCAN single point with density of states (8 atoms, 288 k-points, 1,666-point k-mesh for the density of states): 51 s on 16 vCPUs (AMD EPYC)."]}}